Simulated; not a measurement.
{"formula": "Fe2TiO4", "space_group": "Imma", "property": "the elastic constants, and the bulk, shear and Young's moduli", "method": {"name": "small strains, starting from the crystal as relaxed in rev-vdW-DF2", "program": "VASP 6.6.1", "run_in": "rev-vdW-DF2", "as_run": ["VASP strained the relaxed crystal, in rev-vdW-DF2."], "by_quantity": ["elastic constant C₁₁, elastic constant C₁₂, elastic constant C₁₃, elastic constant C₃₃, elastic constant C₄₄, elastic constant C₆₆: rev-vdW-DF2; in the model cell's axes, which needn't be the real crystal's"], "in_general": "The cell is strained slightly along each independent direction, its atoms are relaxed, and the elastic constants are read from the stresses, in the ground state's own method and magnetic order. The moduli are Hill's means for a dense polycrystal at 0 K. They say how a perfect crystal gives at first, and nothing of when it yields or breaks. Our DFT code, VASP or ABINIT gives the forces and stresses, and our own scripts fit the constants to them. Outside our DFT code they also relax the atoms, and they correct VASP's stress for its cutoff.", "caveats": ["The ground state's runs didn't search the filling of the open d or f shell, so a state of lower energy, perhaps with a gap, may have been missed.", "The real crystal is a cubic inverse spinel, with Ti and Fe mixed on the octahedral sites. This is an ordered model of it, in Imma, whose a and b axes lie at 45° to the cube's."]}, "notes": ["VASP strained the relaxed crystal, in rev-vdW-DF2."], "values": {"bulk_modulus_in_GPa": 169, "shear_modulus_in_GPa": 45, "Young's_modulus_in_GPa": 123}, "structure": {"cell": {"a": 5.821, "b": 5.994, "c": 8.501}, "sites": [["Fe", "4c", 0.25, 0.25, 0.25], ["Fe", "4e", 0, 0.25, 0.6359], ["Ti", "4a", 0, 0, 0], ["O", "8h", 0, 0.0086, 0.2349], ["O", "8i", 0.2332, 0.25, 0.0033]], "relaxed_in": "rev-vdW-DF2", "starting_structure": "a guess, made by putting its elements into the structure of NiFe2O4 from the Materials Project"}, "notes_on_the_results": {"notes": ["Elastic constants in GPa (atoms relaxed under strains of about 2%, x along a and y in the plane of a and b): C₁₁ = 212, C₁₂ = 124, C₁₃ = 139, C₂₂ = 289, C₂₃ = 141, C₃₃ = 221, C₄₄ = 45.4, C₅₅ = 53.1, C₆₆ = 28.4.", "A polycrystal, by Hill's mean: bulk modulus 169 GPa, shear modulus 44.7 GPa, Young's modulus 123 GPa, Poisson's ratio 0.38."]}, "run_times": {"this_calculation": ["The learned potential PET-OMat, finite-difference Hessian to precondition DFT's relaxation, 7 runs (14 atoms): 8 to 11 s each on 4 vCPUs (Intel Xeon), summing to 66 s.", "VASP, rev-vdW-DF2 relaxation in a fixed cell for the elastic constants, 7 runs (14 atoms, 10×10×10 k-mesh, spin-polarised): from 40 min (3 steps) to 2.4 h (5 steps) on 16 vCPUs, summing to 14 h.", "Together these used 219 vCPU-hours."]}}